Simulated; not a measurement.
{"formula": "Rb3ScSb2Te6", "space_group": "C2/m", "property": "spin–orbit splittings at the band edges", "method": {"name": "r²SCAN with spin–orbit coupling", "program": "dft", "known_error": "In our tests on 11 semiconductors with no atom heavier than tellurium, r²SCAN's split-off energies were typically 5% under the measured ones (in Carrier and Wei, arXiv:cond-mat/0403409), while its gaps are usually too narrow, and its spin splittings have had only one test against measurement (Sakano et al., arXiv:1205.3005)."}, "notes": ["The bands, and so the gap, were made self-consistent with spin–orbit coupling, with no atom moved.", "The crystal has an inversion, which with time reversal keeps every level twofold, so no band's spins are split.", "Coordinates of k are in the reciprocal axes of the conventional cell.", "The remaining notes are on the crystal's structure and ground state.", "The gap in r²SCAN+rVV10 is typically 20 to 30% too narrow, by our tests.", "With spin–orbit coupling a gap in r²SCAN+rVV10 is usually too narrow, so it needn't be nearer the real one than the gap without."], "structure": {"cell": {"a": 7.684, "b": 13.303, "c": 8.79, "beta": 106.93}, "sites": [["Rb", "2a", 0, 0, 0], ["Rb", "4g", 0, 0.3287, 0], ["Sc", "2d", 0, 0.5, 0.5], ["Sb", "4h", 0, 0.1661, 0.5], ["Te", "4i", 0.2436, 0, 0.6969], ["Te", "8j", 0.2259, 0.3389, 0.695]], "relaxed_in": "r²SCAN+rVV10", "starting_structure": "a calculated one from the Alexandria database"}, "values": {"r²SCAN_gap_without_the_coupling_eV": 1.5, "r²SCAN_gap_with_the_coupling_eV": 1.37, "valence_top_at": "zone-boundary point k = (0.5, 0.5, −0.5)", "conduction_bottom_at": "zone-boundary point k = (0, 0, 0.5)", "valence_spin_splitting_meV": 0, "valence_spin_splitting_coefficient_α_eV_Å": 0, "conduction_spin_splitting_meV": 0, "conduction_spin_splitting_coefficient_α_eV_Å": 0}, "ground_state": {"method": "r²SCAN+rVV10", "program": "dft", "energy_above_hull_meV_per_atom": 0, "magnetic_order": "none"}, "notes_on_the_results": {"notes": ["Without the coupling, neither edge is a threefold level that lies clear of the other bands, so no split-off energy is given."]}, "run_times": {"this_property": ["r²SCAN single point, 2 runs (12 atoms): 15 s (3×3×3 k-mesh) and 50 s (100 k-points) on 4 vCPUs (Intel Xeon).", "r²SCAN single point with band energies, 2 runs (12 atoms, 3×3×3 k-mesh, bands at 73 k-points): 10 to 23 s each on 16 vCPUs.", "r²SCAN single point with band energies (12 atoms, 3×3×3 k-mesh, bands at 15 k-points): 25 s on 4 vCPUs (Intel Xeon).", "r²SCAN+SOC single point with band energies (12 atoms, 3×3×3 k-mesh, with a search for the band edges over many further k-points): 9 s on 16 vCPUs (AMD EPYC).", "Together these used 17 vCPU-minutes."]}}